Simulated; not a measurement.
{"formula": "InAl2Sb3", "space_group": "Cc", "property": "point defect", "of": {"defect": "Mg on In's site"}, "method": {"name": "DD-RSH-CAM supercell at one k-point, with the atoms held where r²SCAN+rVV10 left them after a search in PBEsol, and corrected for its size", "program": "VASP 6.6.1, with our DFT code for the band gap and the permittivities, and pydefect 0.10.1 for the correction", "known_error": "Four deep acceptors' levels were 0.4 to 1.2 eV deeper than measured."}, "notes": ["Charges from +1 to −1 were calculated, in a supercell of 48 atoms whose images lie 11.7 Å apart. There, at one mean-value k-point, away from Γ, VASP relaxed eight defect structures with PBEsol, and then, with r²SCAN+rVV10, the best at each charge that the defect held. A relaxation stops, often at its first step in the second functional, once it is predicted to gain under 4 meV more in the first or 8 meV in the second, and that gain is counted. One that runs out of steps may have up to 50 meV left. The size correction (after Kumagai and Oba) uses a static permittivity of 12.8 to 12.9 by axis.", "Only the nearest neighbours are listed, so longer bonds may be left out.", "A shallow level's depth isn't the hybrid's own, since the model takes its mass and permittivity from the study in r²SCAN.", "The remaining notes are on the crystal's structure and ground state.", "The gap in r²SCAN+rVV10 is typically 20 to 30% too narrow, by our tests.", "With spin–orbit coupling a gap in r²SCAN+rVV10 is usually too narrow, so it needn't be nearer the real one than the gap without."], "caution": "Some of these results are doubtful; see the notes after them.", "values": {"host_band_gap_eV": 1.66, "stable_charges": [0, -1], "transition_levels": [{"charges": "0/-1", "above_valence_band_eV": 0.03, "below_conduction_band_eV": 1.64, "kind": "shallow acceptor"}]}, "structure": {"cell": {"a": 7.675, "b": 13.308, "c": 7.675, "beta": 109.31}, "sites": [["In", "4a", 0, 0.0856, 0], ["Al", "4a", 0.0003, 0.253, 0.5006], ["Al", "4a", 0.0006, 0.4171, 1.0001], ["Sb", "4a", 0.1111, 0.4177, 0.3686], ["Sb", "4a", 0.1311, 0.2583, 0.8701], ["Sb", "4a", 0.1344, 0.0909, 0.3869]], "relaxed_in": "r²SCAN+rVV10", "starting_structure": "a calculated one from the Alexandria database"}, "ground_state": {"method": "r²SCAN+rVV10", "program": "our DFT code", "energy_above_hull_meV_per_atom": 1, "magnetic_order": "none"}, "notes_on_the_results": {"notes": ["VASP then ran DD-RSH-CAM on two of the defect's structures and on the perfect cell, with the atoms held. Those are the states that were stable in r²SCAN or might become so, and the hybrid hasn't tested any other charge. The valence-band top is the perfect cell's highest level, moved by r²SCAN's step from its k-point to the true top, and the gap of 1.7 eV is DD-RSH-CAM's by our DFT code. These values leave out spin–orbit coupling, which narrows the ground state's gap by 0.21 eV. DD-RSH-CAM's share of exact exchange falls from 100% at short range to 9% at long range, which is the inverse of the crystal's electronic permittivity, and is half way between at 0.4 Å.", "As the Fermi level rises through the gap, the defect's charge goes from 0 to −1. (0/−1) is shallow: no deeper state of its hole was found, and a hydrogen-like model with a calculated band mass of 0.35 free-electron masses binds it by roughly 0.029 eV. No positive state was found to be stable in the gap.", "Counting from the valence-band top, the study from r²SCAN+rVV10's energies, in HSE06's gap of 1.6 eV, has (0/−1) shallow, about 0.029 eV from the valence-band top by a hydrogen-like model.", "At a charge of −1, it has 4 Sb at 2.76 Å, where In had 4 Sb at 2.81 Å.", "In DD-RSH-CAM some of the charge is in a band at a charge of 0, so that state is left out.", "These further numbers aren't settled. A state at a charge of 0 isn't counted, since some of the charge is in a band. If it is counted, then by DD-RSH-CAM's own states, at 0 and −1, (0/−1) lies 0.23 eV above the valence-band top. The energy of so spread a hole depends on the cell. At its one k-point, the perfect crystal's highest filled level lies 0.09 eV below the valence-band top, and the hole gains up to 0.15 eV by exchange with itself."]}, "run_times": {"this_property": ["Our DFT code, r²SCAN DFPT permittivity and Born charges with their ground state (12 atoms, 4×4×4 k-mesh, 6×6×6 k-mesh for the density and further k-points of its own for the field's response): 3.2 min on 16 vCPUs (AMD EPYC).", "Our DFT code, RPA@r²SCAN dielectric matrix at one q-point with its ground state (12 atoms, 1 k-point, 1,543 empty bands, 150 eV screening cutoff): 36 s on 16 vCPUs (AMD EPYC).", "Our DFT code, DD-RSH-CAM single point (12 atoms, 36 k-points): 2.7 min on 16 vCPUs (AMD EPYC).", "Our DFT code, DD-RSH-CAM's screened stand-in single point with band energies (12 atoms, 36 k-points, bands at 2 k-points): 3.0 min on 16 vCPUs (AMD EPYC).", "Our DFT code, r²SCAN single point, 2 runs (12 atoms): 11 s (3×3×3 k-mesh) and 29 s (5×5×5 k-mesh) on 4 vCPUs (AMD EPYC).", "Our DFT code, r²SCAN single point with band energies (12 atoms, 3×3×3 k-mesh, bands at 72 k-points): 20 s on 16 vCPUs (AMD EPYC).", "Our DFT code, r²SCAN single point with band energies, 3 runs (12 atoms): from 13 s (3×3×3 k-mesh, bands at 8 k-points) to 20 s (4×4×4 k-mesh, bands at 4 k-points) on 4 vCPUs (AMD EPYC), summing to 53 s.", "Our DFT code, HSE06 single point with band energies (12 atoms, 36 k-points, bands at 2 k-points): 2.5 min on 16 vCPUs (AMD EPYC).", "Our DFT code, r²SCAN DFPT Γ-point phonons, permittivity and Born charges with their ground state (12 atoms, 4×4×4 k-mesh, 6×6×6 k-mesh for the density and further k-points of its own for the field's response): 7.3 min on 16 vCPUs (AMD EPYC).", "pydefect, finite-size charge corrections, 8 runs: 2 to 3 s each on 4 vCPUs (AMD EPYC), summing to 18 s.", "Its runs, timed or not, include those on the perfect crystal, and the semilocal search for the defect's structures."]}}